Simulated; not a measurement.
{"property": "core-level binding energies and their shifts (XPS)", "surface": "bare W(110)", "species": "SiH2Cl2 (dichlorosilane), adsorbed whole. Its Si is bonded to 4 W of the surface; 2 of its H are each bonded to 1 W of the surface; 1 of its Cl is bonded to 1 W of the surface.", "structure_from": "r²SCAN+rVV10 in our DFT code relaxed it, after a search with a learned potential. It's the lowest structure found in which the adsorbate stays whole, but the search also met a lower product of a reaction. In that functional it lies at -3.13 eV from the clean slab and the free adsorbate.", "series": ["Core levels after adsorption of the chlorosilanes on bare W(110), changing the number of Cl", "Core levels after adsorption of the disubstituted silanes, SiH2X2, on bare W(110), changing the group X", "Core levels after adsorption of SiH2Cl2 on the close-packed faces of bare metals, changing the metal", "Core levels after adsorption of SiH2Cl2 on the metals, nitrides and oxides that meet in selective deposition, changing the surface"], "slab": "The slab was cut from the bulk crystal, with 4 atomic layers. The lowest 2 are held at the bulk's places. Here its cell has 64 W, Si, 2 H and 2 Cl in all, on 1.13 nm², which makes 0.88 of the added species per nm².", "definition": "A binding energy is the energy that takes one electron out of that atom's core shell, with the other electrons relaxed and the nuclei held, as in the main line of an X-ray photoelectron spectrum (XPS). It counts from the Fermi level. For a shift from a gas, the clean face's work function is added. A shift is this line less the other, so that a positive one is a higher binding energy. Its initial-state part is the change in the depth of the shell's Kohn–Sham level without a hole, and its final-state part is the rest, which is negative where the hole is better screened. Satellites, multiplets and vibrations are left out.", "method": "Plane-wave PAW DFT in VASP 6.6.1, in r²SCAN, RPBE and PBEsol, all on that one structure, with a cutoff of 450 eV, real-space projectors, Gaussian smearing of 0.15 eV, a Γ-centred 3×3 mesh, and the Coulomb kernel cut off across the vacuum. The PAW files are W_sv_GW, Si_GW, H and Cl_GW. Each energy is the difference of two self-consistent total energies, with and without the hole (ΔSCF). The hole is spherical and has no spin, and the rest of the core is frozen. The runs have no spin. The electron goes to the Fermi level. Our own classical correction, for a charge and its mirror image with the calculated dipole, takes out the repulsion of the hole's periodic images. Charges are Bader's, from critic2, and count the hole's own. They're only a rough guide to a shift, since a hole makes its atom's basin swell, and the border between two atoms of one element moves easily. So a species' gain of Bader electrons overstates what the hole draws from the slab, most of all where its atom is bonded to the surface. A bond here is a distance within about 0.4 Å of the sum of two covalent radii. For H that is 0.3 Å, but one of the species' that bridges to the surface stays bonded until it's about a fifth further off than in the free molecule.", "scale": "The calculation gives only differences, so each functional is made to match one measured line of each element, which no shift depends on: Si 2p3/2 at 107.1 eV in SiH4 gas (our estimate from the 107.3 eV that Ozaki et al., 2016 give for Si 2p, which we take for the doublet's centre); Cl 2p3/2 at 207.39 eV in HCl gas (as given by Beach, 1985); W 4f7/2 at 31.4 eV from the Fermi level in tungsten (as given by the X-Ray Data Booklet).", "known_errors": "Our lab check was on faces of metals, clean and with atoms or small molecules. r²SCAN missed 19 measured shifts of the substrate's own top atoms by 0.07 eV on average, or 20% of their mean size (RPBE by 0.06 eV and PBEsol by 0.06 eV), and by 0.1 at most, and had the right sign in 15 of the 15 of 0.2 eV or more. It missed 34 binding energies by 0.20 eV on average, or 0.05% (RPBE by 0.26 eV and PBEsol by 0.27 eV), and by 0.7 at most. In a change of those from one species or surface to another it missed by 0.29 eV, or 23% of the changes' mean size. That met our own marks. It had no case like this one, with such a species on this sort of substrate, so these values' errors may be larger. On the molecules by which we chose the PAW files, r²SCAN's shifts differed on average from those of all-electron PySCF, whose whole core relaxes, by 0.18 eV for Si (7%; 6 molecules; 0.11 eV in the final-state part alone), 0.09 eV for Cl (3%; 7 molecules; 0.03 eV in the final-state part alone) and 0.07 eV for W (1%; 4 molecules; 0.03 eV in the final-state part alone). In tests on Al, Cu or Ru, a line moved by 0.02 eV on average and 0.07 at most with the holes twice as far apart, at the same coverage (6 holes, in PBEsol); by 0.01 eV on average and 0.02 at most with a finer k-mesh (6 holes, in PBEsol); by 0.04 eV on average and 0.14 at most with a cutoff of 600 eV and exact projectors (6 holes, in r²SCAN). At the top of a tall species the holes' distance moved one by 0.11 eV. No thicker slab of a metal was tested. No shift of a surface species from a free molecule was checked against measurements, and such a one also has the error of the face's vacuum level. The lines are for this coverage, and include the field of the species in the other cells. In three PBEsol tests outside metals, a quarter of the coverage moved a line by 0.14 to 0.37 eV, or 14 to 27% of the species' change to the vacuum level. A line also depends on its structure: bonds 0.02 Å shorter moved one molecule's Hf 4f by 0.22 eV.", "substrate": {"about": "Its own lines are of a hole in a supercell of 64 atoms of the bulk crystal, at the slab's calculated lattice. The scales' crystals have lattices of their own, so even a pure metal's line can differ a little from the one that sets its scale.", "binding_energy_eV": {"W 4f7/2": {"r²SCAN": 31.39, "RPBE": 31.39, "PBEsol": 31.39}}, "clean_face's_work_function_eV": {"r²SCAN": 4.92, "RPBE": 4.68, "PBEsol": 4.92}, "work_function_with_the_species_in_r²SCAN_eV": 5.04}, "lines": [{"line": "Si 2p3/2", "atom": "Si1", "which_is": "Si in SiH2Cl2, bonded to 2 H and 2 Cl, and to 4 W of the surface", "atoms_like_it_with_itself": 1, "bond_lengths_ang": {"H": [1.72, 1.72], "Cl": [2.06, 2.24], "surface W": [2.5, 2.5, 2.88, 3.06]}, "height_over_the_clean_face's_outermost_heavy_atom_ang": 2.0, "binding_energy_eV": {"r²SCAN": 101.1, "RPBE": 101.05, "PBEsol": 101.06}, "shifts": [{"from": "free SiH2Cl2's Si bonded to 2 H and 2 Cl", "eV": {"r²SCAN": -2.84, "RPBE": -2.95, "PBEsol": -2.76}, "initial-state_part_in_r²SCAN_eV": 0.46, "final-state_part_in_r²SCAN_eV": -3.3}], "in_r²SCAN": {"bader_charge_without_and_with_the_hole_e": [1.66, 0.67], "species'_gain_of_bader_electrons_with_the_hole": 1.04, "correction_for_the_hole's_images_already_included_eV": -0.01}}, {"line": "Cl 2p3/2", "atom": "Cl2", "which_is": "Cl in SiH2Cl2, bonded to Si, and to W of the surface", "atoms_like_it_with_itself": 1, "bond_lengths_ang": {"Si": [2.24], "surface W": [2.61]}, "height_over_the_clean_face's_outermost_heavy_atom_ang": 2.7, "binding_energy_eV": {"r²SCAN": 198.89, "RPBE": 198.94, "PBEsol": 198.95}, "shifts": [{"from": "free SiH2Cl2's Cl bonded to Si", "eV": {"r²SCAN": -2.65, "RPBE": -2.76, "PBEsol": -2.59}, "initial-state_part_in_r²SCAN_eV": 0.44, "final-state_part_in_r²SCAN_eV": -3.09}], "in_r²SCAN": {"bader_charge_without_and_with_the_hole_e": [-0.71, -0.09], "species'_gain_of_bader_electrons_with_the_hole": 0.6, "correction_for_the_hole's_images_already_included_eV": -0.02}}, {"line": "Cl 2p3/2", "atom": "Cl3", "which_is": "Cl in SiH2Cl2, bonded to Si", "atoms_like_it_with_itself": 1, "bond_lengths_ang": {"Si": [2.06]}, "height_over_the_clean_face's_outermost_heavy_atom_ang": 3.7, "binding_energy_eV": {"r²SCAN": 199.1, "RPBE": 199.12, "PBEsol": 199.09}, "shifts": [{"from": "free SiH2Cl2's Cl bonded to Si", "eV": {"r²SCAN": -2.44, "RPBE": -2.58, "PBEsol": -2.44}, "initial-state_part_in_r²SCAN_eV": -0.02, "final-state_part_in_r²SCAN_eV": -2.42}], "in_r²SCAN": {"bader_charge_without_and_with_the_hole_e": [-0.75, -0.05], "species'_gain_of_bader_electrons_with_the_hole": 0.63, "correction_for_the_hole's_images_already_included_eV": -0.09}}, {"line": "W 4f7/2", "atom": "W4", "which_is": "surface W bonded to H and 10 W, and to Si of the species", "atoms_like_it_with_itself": 2, "bond_lengths_ang": {"H": [1.82], "W": "2.72 to 3.22", "species Si": [2.5]}, "height_over_the_clean_face's_outermost_heavy_atom_ang": 0.0, "binding_energy_eV": {"r²SCAN": 31.07, "RPBE": 31.09, "PBEsol": 31.08}, "shifts": [{"from": "the substrate's own line", "eV": {"r²SCAN": -0.32, "RPBE": -0.3, "PBEsol": -0.31}, "initial-state_part_in_r²SCAN_eV": -0.25, "final-state_part_in_r²SCAN_eV": -0.07}], "in_r²SCAN": {"bader_charge_without_and_with_the_hole_e": [0.15, -0.49], "correction_for_the_hole's_images_already_included_eV": 0.0}}, {"line": "W 4f7/2", "atom": "W5", "which_is": "surface W bonded to 10 W, and to Cl and Si of the species", "atoms_like_it_with_itself": 1, "bond_lengths_ang": {"W": "2.71 to 3.21", "species Cl": [2.61], "species Si": [2.88]}, "height_over_the_clean_face's_outermost_heavy_atom_ang": 0.1, "binding_energy_eV": {"r²SCAN": 31.3, "RPBE": 31.3, "PBEsol": 31.31}, "shifts": [{"from": "the substrate's own line", "eV": {"r²SCAN": -0.09, "RPBE": -0.09, "PBEsol": -0.08}, "initial-state_part_in_r²SCAN_eV": 0.1, "final-state_part_in_r²SCAN_eV": -0.19}], "in_r²SCAN": {"bader_charge_without_and_with_the_hole_e": [0.24, -0.36], "correction_for_the_hole's_images_already_included_eV": 0.0}}, {"line": "W 4f7/2", "atom": "W6", "which_is": "surface W bonded to 10 W, and to Si of the species", "atoms_like_it_with_itself": 1, "bond_lengths_ang": {"W": "2.69 to 3.16", "species Si": [3.06]}, "height_over_the_clean_face's_outermost_heavy_atom_ang": 0.0, "binding_energy_eV": {"r²SCAN": 31.2, "RPBE": 31.21, "PBEsol": 31.22}, "shifts": [{"from": "the substrate's own line", "eV": {"r²SCAN": -0.19, "RPBE": -0.18, "PBEsol": -0.17}, "initial-state_part_in_r²SCAN_eV": -0.02, "final-state_part_in_r²SCAN_eV": -0.17}], "in_r²SCAN": {"bader_charge_without_and_with_the_hole_e": [0.06, -0.54], "correction_for_the_hole's_images_already_included_eV": 0.0}}], "agreement_of_the_functionals": {"shifts_whose_sign_they_agree_on": 5, "shifts_whose_sign_they_disagree_on": 0, "other_shifts_within_0.1_eV_of_zero_in_one_or_more": 1, "their_mean_span": "0.09 eV, or 7% of the shifts' mean size"}, "clean_face's_top_atoms'_binding_energies_in_r²SCAN_eV": ["W bonded to 10 W, 0.0 Å deep: 31.16", "W bonded to 14 W, 2.2 Å deep: 31.40"], "structure": {"about": "In Å, with z along the outward normal. The atoms with lines are numbered, and the rest of the species and the slab's nearest atoms follow.", "cell_ang": [[10.951, 0.0, 0.0], [-3.65, 10.325, 0.0], [0.0, 0.0, 21.0]], "atoms": ["Si1 0.00 0.00 0.00", "Cl2 1.73 -1.22 0.73", "Cl3 -0.84 0.60 1.78", "W4 0.83 1.38 -1.91", "W5 1.78 -1.26 -1.88", "W6 -1.94 1.37 -1.93", "H -0.92 -1.45 -0.11", "H 1.06 1.35 -0.11", "W -1.03 -1.24 -1.91", "W -2.83 0.06 -4.11", "W -1.00 2.64 -4.11", "W -4.64 1.36 -1.95", "W -2.83 3.92 -1.95", "W 2.65 -3.82 -1.96", "W 4.49 -1.22 -1.96", "W 1.74 2.66 -4.14", "W -0.11 3.95 -1.96", "W 0.81 -2.51 -4.11", "W -0.09 0.06 -4.13", "W 2.64 0.07 -4.11", "W 3.58 1.36 -1.97", "W -3.74 2.64 -4.12", "W 3.55 -2.51 -4.12", "W -0.09 -3.83 -1.97", "W 2.64 3.94 -1.97", "W -3.76 -1.22 -1.96", "W -2.84 -3.81 -1.97"]}, "run_times": ["the ground state of a slab in VASP, in PBEsol and then RPBE and then r²SCAN (69 atoms): 4,056 s on 16 vCPUs (AMD EPYC).", "a core hole of a slab in VASP, in PBEsol and then RPBE and then r²SCAN, 6 runs (69 atoms): 4,680 to 11,073 s each on 16 vCPUs (AMD EPYC, Intel Xeon)."]}